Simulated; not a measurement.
{"material": "P6₃/mmc AuSn(10-11) on Fm-3m NdSb(100)", "family": "joints between two conductors", "design": {"substrate": "NdSb", "film": "AuSn", "fit": 1}, "method": "One abrupt interface between two stoichiometric slabs in vacuum, at 0 K, with the film strained to the substrate. Indices are on the axes of each space group's standard setting. Each crystal was relaxed beforehand in r²SCAN+rVV10 in VASP. The learned potential PET-MAD ranked its faces and endings, and with D3 chose the arrangement, and but for magnetic metals and some other magnets set the film's thinning and inner displacements and each slab's far face, which DFT holds as they are. r²SCAN+rVV10 in our DFT code (PAW, 480 eV, dipole correction) relaxed up to 6 Å on each side of the interface, and the same atoms of each slab alone, for up to three pairs of endings. The values are those of the pair with the highest work of separation less the cost of its two cuts, which is the potential's less what the bare slabs gain in DFT.", "check_against_measurements": {"summary": "The works were compared with published values for 30 pairs. The 6 pairs of solid elements, whose values rest on estimated surface energies, were 0.27 J/m² off (root mean square), but the 24 of a metal on a carbide, nitride or boride, mostly measured as liquid drops and then raised by 28% (the median by which the solid metals' calculated surface energies exceed their liquids' measured surface tensions), were 1.3 J/m² too high on average, and their differences hardly beat predicting none (1.15 against 1.26 J/m²). The work functions of 41 faces, nearly all of elements, were 0.31 eV off, and 0.11 eV too low on average. Works between other compounds, and the distance, are unchecked. About a fifth of the library was added after this comparison: most of its magnets, ordered alloys and semimetals, every crystal of over 24 atoms, and those with Pr, Nd or a noble gas.", "properties": {"work of separation": {"bar": "missed, with an error in a change of 1.18 J/m², against a bar of 0.45 and 1.44 for predicting no change", "least_change_taken_as_resolved": "1.45 J/m²"}, "contact potential": {"bar": "missed, with an error in a change of 0.41 eV, against a bar of 0.30 and 0.82 for predicting no change", "least_change_taken_as_resolved": "0.45 eV"}}}, "warnings": ["The 4f electrons of Nd are held in the core, as for a trivalent atom, by pslibrary's PAW files with an added f projector that was set by agreement with VASP.", "Nothing tests how far the two crystals would react in time, or whether this interface could be grown. Other faces, endings or oxygen contents can give very different values."], "caution": "Some of these results are doubtful; see the notes after them.", "substrate": {"formula": "NdSb", "space_group": "Fm-3m", "lattice_lengths_A": [6.386, 6.386, 6.386], "face": "(100)", "cells_in_the_ending": 1, "outer_planes_before_relaxing": "NdSb, NdSb at 3.2 Å", "on_the_relaxed_bare_face": "each element's outermost atom lies at a depth of 0.0 Å for Sb and 0.2 Å for Nd", "bare_work_function_eV": 3.98}, "film": {"formula": "AuSn", "space_group": "P6_3/mmc", "lattice_lengths_A": [4.334, 4.334, 5.586], "face": "(10-11)", "cells_in_the_ending": 1, "outer_planes_before_relaxing": "Au, AuSn at 1.4 Å, Sn at 1.8 Å", "on_the_relaxed_bare_face": "each element's outermost atom lies at a depth of 0.0 Å for Au and 0.6 Å for Sn", "note": "The lattice lengths are the unstrained crystal's, and the bare levels the strained film's.", "bare_work_function_eV": 4.62}, "fit": "2 cells of AuSn(10-11) on 3 of NdSb(100), with [1-210] along [011], in 61.2 Å² and 56 atoms; the film is strained by +4.2% and +0.7% in the plane and −2.9% along its normal", "values": {"work_of_separation_J_per_m2": 1.21, "shortest_distance_across_A": 2.81, "contact_potential_eV": 0.65}, "standard_errors": {}, "definitions": {"work_of_separation_J_per_m2": "The energy to part the interface into two relaxed slabs, with the film still strained.", "shortest_distance_across_A": "The shortest distance between an atom of the substrate and one of the film.", "contact_potential_eV": "The film's work function less the substrate's, on the bare faces that join."}, "search": ["the learned potential PET-MAD, with D3's dispersion, relaxed 32 placings of 2 pairs of endings, and has a work of separation of 1.26 J/m² for this one", "NdSb ends, before relaxing and in one cell of its face, in NdSb, NdSb at 3.2 Å", "AuSn ends, before relaxing and in one cell of its face, in Au, AuSn at 1.4 Å, Sn at 1.8 Å", "the potential has no spin, and was given La in place of Nd"], "other_endings": ["in the same DFT with AuSn ending in AuSn, Sn at 0.5 Å, Au at 1.8 Å, which ranks 0.20 J/m² behind: contact potential +0.37 eV and work of separation 1.01 J/m², with a bare work function of 4.35 eV for AuSn and Au–Sb nearest across (its joined cell's furthest atom, of Au, moved 0.39 Å; less sure, for a rearranged bare slab)"], "bonding": "shortest distance across 2.81 Å (Au–Sb, the film's atom first); contacts within 1.17 times their covalent radii and 0.7 Å of both atoms' shortest: Au–Sb 6.5 per nm² at 2.81–3.03 Å, Au–Nd 8.2 per nm² at 3.03–3.22 Å, Sn–Sb 1.6 per nm² at 3.20 Å, Sn–Nd 3.3 per nm² at 3.47–3.71 Å", "structure": {"cell_A": [[4.516, 0.0, 0.0], [0.0, 13.548, 0.0], [0.0, 0.0, 35.84]], "symbols": "Nd Sb Nd Sb Nd Sb Nd Sb Nd Sb Nd Sb Nd Sb Nd Sb Nd Sb Nd Sb Nd Sb Nd Sb Sn Au Sn Au Sn Au Sn Au Sn Au Sn Au Sn Au Sn Au Sn Au Sn Au Sn Au Sn Au Sn Au Sn Au Sn Au Sn Au", "substrate_atoms": 24, "positions_from_the_learned_potential_A": [[2.26, 2.28, 6.89], [4.51, 0.02, 6.74], [4.52, 0.01, 10.05], [2.25, 2.27, 10.07], [2.26, 2.28, 13.25], [4.51, 0.0, 13.27], [4.51, 0.13, 16.42], [2.25, 2.27, 16.46], [2.26, 6.79, 6.89], [4.51, 4.53, 6.74], [4.52, 4.53, 10.05], [2.25, 6.79, 10.07], [2.25, 6.78, 13.31], [4.51, 4.53, 13.35], [4.51, 4.47, 16.6], [2.25, 6.73, 16.65], [2.26, 11.31, 6.89], [4.51, 9.05, 6.74], [4.52, 9.04, 10.05], [2.25, 11.3, 10.07], [2.26, 11.29, 13.33], [4.51, 9.03, 13.4], [4.51, 8.98, 16.66], [2.25, 11.32, 16.67], [4.48, 3.24, 29.1], [2.24, 1.39, 28.87], [4.49, 13.37, 28.82], [2.22, 4.04, 27.53], [2.22, 1.5, 26.1], [4.47, 13.23, 25.96], [2.22, 11.39, 25.83], [4.48, 2.08, 24.44], [4.49, 13.08, 23.1], [4.48, 4.39, 22.88], [2.22, 2.64, 22.66], [2.23, 0.14, 21.45], [4.49, 3.91, 20.17], [2.21, 2.12, 19.24], [4.48, 0.47, 19.83], [2.24, 4.95, 18.92], [2.23, 10.01, 29.1], [4.49, 8.16, 28.87], [2.23, 6.6, 28.82], [4.48, 10.82, 27.53], [4.48, 8.28, 26.1], [2.22, 6.45, 25.96], [4.48, 4.62, 25.83], [2.22, 8.85, 24.44], [2.22, 6.21, 23.16], [2.23, 11.27, 23.0], [4.48, 9.45, 22.79], [4.47, 6.83, 21.53], [2.24, 11.0, 20.21], [4.48, 9.14, 19.96], [2.22, 7.52, 19.77], [4.5, 11.53, 18.58]], "relaxed_positions_A": [[2.26, 2.28, 6.89], [4.51, 0.02, 6.74], [4.52, 0.01, 10.05], [2.25, 2.27, 10.07], [2.25, 2.28, 13.22], [4.51, 0.02, 13.19], [4.51, 0.13, 16.27], [2.25, 2.29, 16.59], [2.26, 6.79, 6.89], [4.51, 4.53, 6.74], [4.52, 4.53, 10.05], [2.25, 6.79, 10.07], [2.25, 6.79, 13.23], [4.51, 4.53, 13.23], [4.51, 4.51, 16.35], [2.25, 6.77, 16.52], [2.26, 11.31, 6.89], [4.51, 9.05, 6.74], [4.52, 9.04, 10.05], [2.25, 11.3, 10.07], [2.25, 11.29, 13.26], [4.51, 9.03, 13.32], [4.51, 9.04, 16.54], [2.25, 11.37, 16.54], [4.49, 3.21, 29.01], [2.24, 1.36, 28.77], [4.49, 13.35, 28.73], [2.23, 4.02, 27.43], [2.23, 1.48, 26.0], [4.48, 13.2, 25.86], [2.23, 11.37, 25.73], [4.48, 2.05, 24.34], [4.49, 13.02, 22.99], [4.49, 4.38, 22.8], [2.23, 2.59, 22.6], [2.23, 0.02, 21.34], [4.49, 4.11, 20.04], [2.23, 2.29, 19.62], [4.49, 0.52, 19.72], [2.24, 4.87, 18.58], [2.23, 9.98, 29.01], [4.5, 8.13, 28.77], [2.24, 6.57, 28.73], [4.49, 10.79, 27.43], [4.49, 8.25, 26.0], [2.22, 6.43, 25.86], [4.49, 4.59, 25.73], [2.23, 8.82, 24.34], [2.23, 6.23, 23.06], [2.23, 11.21, 22.89], [4.49, 9.39, 22.67], [4.49, 6.81, 21.39], [2.23, 10.91, 20.08], [4.49, 9.11, 19.76], [2.23, 7.45, 19.65], [4.5, 11.59, 18.47]], "largest_force_eV_per_A": 0.047}, "notes_on_the_results": {"warnings": ["NdSb has few states at its Fermi level, which its faces, strain or doping can therefore move, and it's calculated without spin–orbit coupling."]}, "run_times": ["structure search with the learned potential PET-MAD and D3 (56 atoms): 87 s on 16 vCPUs (AMD EPYC).", "r²SCAN+rVV10 relaxation of a slab in our DFT code, 5 runs (24 to 56 atoms): 84 to 471 s each on 16 vCPUs (Intel Xeon).", "r²SCAN+rVV10 single point of a slab in our DFT code, 5 runs (24 to 56 atoms): 119 to 436 s each on 16 vCPUs (Intel Xeon)."]}